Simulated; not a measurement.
{"formula": "BaHf4Te8", "space_group": "R-3m", "property": "relaxed structure and formation energy", "method": {"name": "r²SCAN+rVV10", "program": "dft"}, "notes": ["A learned potential took the relaxation's first steps, and DFT finished it. No distortion of lower symmetry was looked for, except any that an order of spins or orbitals brings, so the crystal may be unstable against one.", "The values with spin–orbit coupling rest on a further run, with no atom moved. All the others leave it out.", "The hull is built from a list of measured and predicted phases of these elements, in the same method. Most of those were relaxed by a learned potential and then loosely by DFT, which in a few left the potential's cell as it was.", "In our tests the cohesive energies of 22 transition metals missed by 0.4 eV per atom on average, and a compound carries its elements' errors in proportion.", "The states at the Fermi level are averaged over about 0.1 eV.", "A label such as Hf1 counts that element's sites, in the structure's order.", "The formation energy is relative to bcc Ba, hcp Hf and trigonal Te.", "Our list of phases has no other structure of this formula, so none was compared."], "values": {"formation_energy_eV_per_atom": -1.094, "energy_above_hull_meV_per_atom": 39, "cohesive_energy_eV_per_atom": 4.86, "band_gap_eV": 0.0, "states_at_fermi_level_per_eV_per_atom": 0.33, "unenhanced_sommerfeld_coefficient_mJ_per_K2_per_mol_of_atoms": 0.78, "density_g_per_cm3": 6.76, "volume_Å3_per_atom": 35.37, "magnetic_order": "none", "formation_energy_with_spin_orbit_eV_per_atom": -1.085, "band_gap_with_spin_orbit_eV": 0.0, "states_at_fermi_level_with_spin_orbit_per_eV_per_atom": 0.34, "dimensions_of_bonding": 3, "is_polar": false, "nearest_neighbours_Å": {"Hf–Te": 2.85, "Ba–Te": 3.37}, "neighbours": {"Ba": "6 Te at 3.37 Å", "Hf1": "6 Te at 2.85 Å [HfTe₆ octahedron, angles 87 to 93°]", "Hf2": "6 Te (2 at 2.89 and 4 at 2.91 Å) [HfTe₆ octahedron]", "Te1": "3 Hf at 2.89 Å", "Te2": "3 Hf (1 at 2.85 and 2 at 2.91 Å) and 1 Ba at 3.37 Å"}, "lowest_mixture_of_other_formulas": [{"formula": "Hf5Te8", "space_group": "C2/m", "share_of_atoms": 0.5, "formation_energy_eV_per_atom": -0.935, "structure_is_by_analogy": true}, {"formula": "BaHfTe3", "space_group": "Pnma", "share_of_atoms": 0.385, "formation_energy_eV_per_atom": -1.436, "structure_is_from": "our own calculations"}, {"formula": "HfTe2", "space_group": "P-3m1", "share_of_atoms": 0.115, "formation_energy_eV_per_atom": -0.981, "structure_is_from": "the Materials Project"}], "energy_above_that_mixture_meV_per_atom": 39}, "structure": {"cell": {"a": 8.008, "c": 24.838}, "sites": [["Ba", "3a", 0, 0, 0], ["Hf", "3b", 0, 0, 0.5], ["Hf", "9d", 0.5, 0, 0.5], ["Te", "6c", 0, 0, 0.2367], ["Te", "18h", 0.1631, 0.8369, 0.5699]], "relaxed_in": "r²SCAN+rVV10", "before_relaxation": {"source": "a calculated one from the Alexandria database", "space_group": "R-3m", "cell": {"a": 8.022, "c": 25.6}, "sites": [["Ba", "3a", 0, 0, 0], ["Hf", "3b", 0, 0, 0.5], ["Hf", "9d", 0.5, 0, 0.5], ["Te", "6c", 0, 0, 0.235], ["Te", "18h", 0.1638, 0.8362, 0.5687]]}}, "notes_on_the_results": {"notes": ["Through its 6 Te, Ba shares edges with 6 Hf, and corners with 6 Hf. Through its 6 Te, Hf1 shares edges with 6 Hf, and corners with 6 Ba. Through its 6 Te, Hf2 shares edges with 2 Ba and 6 Hf.", "The relaxed crystal is itself among the listed phases, one from Alexandria.", "No lower state came from starting with parallel or opposed spins. The first, coarse run had moments, which died in the relaxation."], "on_the_method": {"known_error": "On compounds with a large volume per atom in our tests, it missed measured formation enthalpies by 0.06 eV per atom and volumes by 1.7% on average. Its competing phases and elements may have used any of our builds. Put on one zero, their energies agreed within 0.13 meV per atom in nine of ten, but about one magnetic run in fifty ended in another state."}}, "run_times": {"relaxation_and_ground_state": ["The learned potential PET-MAD, first guess at the structure, which DFT may not use (13 atoms): 12 s on 4 vCPUs (AMD EPYC).", "r²SCAN+rVV10 single point, 3 runs (13 atoms): from 17 s (108 k-points, light settings) to 30 s (25 k-points, spin-polarised) on 4 vCPUs (Intel Xeon), summing to 70 s.", "r²SCAN+rVV10 single point, 8 runs (spin-polarised, light settings): from 10 s to 23 s (both of those: 13 atoms, 108 k-points) on 16 vCPUs, summing to 2.1 min.", "r²SCAN+rVV10 relaxation, 3 runs (13 atoms): from 14 s (200 k-points, 2 steps) to 31 s (108 k-points, spin-polarised, 6 steps) on 16 vCPUs (AMD EPYC), summing to 71 s.", "r²SCAN+rVV10 single point with band energies (13 atoms, 100 k-points, bands at 65 k-points): 15 s on 16 vCPUs (AMD EPYC).", "r²SCAN+rVV10 single point with density of states (13 atoms, 50 k-points, 400-point k-mesh for the density of states): 12 s on 16 vCPUs (AMD EPYC).", "r²SCAN+rVV10+SOC single point with density of states (13 atoms, 50 k-points, 400-point k-mesh for the density of states): 33 s on 16 vCPUs (AMD EPYC).", "Together these used 74 vCPU-minutes."]}}